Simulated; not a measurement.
{"formula": "AgAuGa2Se4", "space_group": "I-4", "property": "lattice thermal conductivity", "of": {"temperature_K": 300}, "method": {"name": "harmonic phonons by finite displacements in r²SCAN+rVV10", "program": "Our DFT code for the forces and phonopy 4.13 for the interpolation, with our own scripts for the force constants and sums", "known_error": "In our tests of r²SCAN, 11 of 136 crystals with a measured structure had an imaginary mode, and in 7 crystals whose lowest mode was at 20i to 73i cm⁻¹, VASP's lay within 9 cm⁻¹ of it."}, "notes": ["The values leave out spin–orbit coupling.", "The remaining notes are on the crystal's structure and ground state.", "r²SCAN+rVV10 puts Cu's and Ag's filled d levels too high, so such a compound's gap is typically 0.6 to 1.1 eV too narrow, and can close."], "caution": "Some of these results are doubtful; see the notes after them.", "values": {"conductivity_W_per_m_K": null}, "structure": {"cell": {"a": 5.934, "c": 11.039}, "sites": [["Ag", "2a", 0, 0, 0], ["Au", "2c", 0, 0.5, 0.25], ["Ga", "2b", 0, 0, 0.5], ["Ga", "2d", 0, 0.5, 0.75], ["Se", "8g", 0.2223, 0.2484, 0.6258]], "relaxed_in": "r²SCAN+rVV10", "starting_structure": "a calculated one from the Open Quantum Materials Database"}, "ground_state": {"method": "r²SCAN+rVV10", "program": "our DFT code", "energy_above_hull_meV_per_atom": 54, "magnetic_order": "none"}, "notes_on_the_results": {"notes": ["No conductivity was calculated, since the Boltzmann equation needs every phonon to be real.", "With so small a gap the electrons are smeared by 0.15 eV, as a metal's are, which can put some of them across it.", "There are imaginary modes at 2 of the 4 wavevectors that were calculated. The lowest calculated mode is 21i cm⁻¹ at Γ. It has 46% of its kinetic energy on Au, 24% on Ag and 24% on Se, and moves the atoms mostly perpendicular to c. So the crystal would probably distort at 0 K, unless zero-point motion prevents it. Heat can make such a structure stable, which harmonic phonons can't show."]}, "run_times": {"this_property": ["Our DFT code, r²SCAN+rVV10 single point, 106 runs: from 11 s (8 atoms, 576 k-points) to 2.7 min (16 atoms, 576 k-points) on 16 vCPUs (AMD EPYC), summing to 2.2 h.", "phonopy, phonon spectrum and thermal properties from given force constants (8 atoms): 2 s on 4 vCPUs (AMD EPYC).", "phonopy, phonon density of states from given force constants (8 atoms): 2 s on 4 vCPUs (AMD EPYC).", "Together these used 35 vCPU-hours."]}}